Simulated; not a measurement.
{"formula": "BaSr4Au2O8", "space_group": "I4/mmm", "property": "point defect", "of": {"defect": "Ba vacancy"}, "method": {"name": "HSE06 supercell at one k-point, with the atoms held where r²SCAN left them after a search in PBEsol, and corrected for its size", "program": "VASP 6.6.1, with our DFT code for the band gap and the permittivities, and pydefect 0.10.1 for the correction", "known_error": "This sort of defect wasn't checked systematically, but donors' levels deeper than 0.1 eV were 0.3 eV from measured ones on average, and anion vacancies' 0.5 eV; it binds localised holes less deeply than our study in r²SCAN, by up to 2 eV in the widest gaps."}, "notes": ["Charges from +2 to −2 were calculated, in a supercell of 60 atoms whose images lie 10.7 Å apart. There, at one mean-value k-point, away from Γ, VASP relaxed 16 defect structures with PBEsol, and then, with r²SCAN, the best at each charge that the defect held. A relaxation stops, often at its first step in the second functional, once it is predicted to gain under 4 meV more in the first or 8 meV in the second, and that gain is counted. One that runs out of steps may have up to 50 meV left. The size correction (after Kumagai and Oba) uses a static permittivity of 12.4 to 13.4 by axis.", "At a charge of 0 or above, the vacancy's holes can bond the anions around it in many ways. So further starting structures brought those anions together, or moved one towards the empty site. The most promising new structures, if any, were also relaxed in r²SCAN, and count where it finds them clearly lower. A still lower one isn't ruled out.", "The remaining notes are on the crystal's structure and ground state.", "In our tests on compounds of Rh, Ir, Pd, Pt or Au with oxygen or a halogen, the gap in r²SCAN was typically 30 to 50% narrower than HSE06's, which may itself be too wide."], "caution": "Some of these results are doubtful; see the notes after them.", "structure": {"cell": {"a": 8.434, "c": 6.584}, "sites": [["Ba", "2a", 0, 0, 0], ["Sr", "8h", 0.2784, 0.2784, 0], ["Au", "4d", 0, 0.5, 0.25], ["O", "16n", 0, 0.2603, 0.2432]], "relaxed_in": "r²SCAN", "starting_structure": "a calculated one, made by putting other elements into a structure from the Materials Project or the Crystallography Open Database and relaxing it with the learned potential PET-OMat"}, "values": {"host_band_gap_eV": 3.02, "stable_charges": null, "transition_levels": [{"charges": "0/-1", "above_valence_band_eV": null, "below_conduction_band_eV": null}, {"charges": "-1/-2", "above_valence_band_eV": null, "below_conduction_band_eV": null}]}, "ground_state": {"method": "r²SCAN", "program": "our DFT code", "energy_above_hull_meV_per_atom": 0, "magnetic_order": "none"}, "notes_on_the_results": {"notes": ["VASP then ran HSE06 on three of the defect's structures and on the perfect cell, with the atoms held. Those are the states that were stable in r²SCAN or might become so, and the hybrid hasn't tested any other charge. The valence-band top is the perfect cell's highest level, moved by r²SCAN's step from its k-point to the true top, and the gap of 3.0 eV is HSE06's by our DFT code. These values leave out spin–orbit coupling, which narrows the ground state's gap by 0.04 eV.", "As the Fermi level rises through the gap, the defect's charge seems to go from 0 to −1, then −2. (0/−1) isn't settled: at a charge of −1, the study in r²SCAN, with self-interaction taken out, traps its hole, and the hybrid binds it less than that study does, and by under 0.6 eV if at all, on a structure from that study. The charge of 0 may not be stable at all, since the state at a charge of −1 may lie lower. (−1/−2) isn't settled: at a charge of −1, the study in r²SCAN, with self-interaction taken out, traps its hole, and the hybrid binds it less than that study does, and by under 0.6 eV if at all, on a structure from that study. Whatever that state's energy, the charges 0 and −2 cross 0.37 eV above the valence-band top and 2.65 eV below the conduction-band bottom. No positive state was found to be stable in the gap.", "Counting from the valence-band top, the study from r²SCAN's energies, in the same gap, has (0/−1) not settled; (−1/−2) at 0.81 eV. That study's energy at a charge of −1 isn't plain r²SCAN's, whose self-interaction tends to spread a carrier. The trapped hole's energy is taken from its orbital, as calculated in the same structure without that carrier.", "At a charge of −2, its 8 nearest O (at first 2.72 Å away) move about 0.05 Å outwards. At a charge of 0, its 8 nearest O (at first 2.72 Å away) move by up to 0.1 Å outwards and 0.4 Å inwards, and two O have formed a bond of 1.55 Å.", "At a charge of 0, HSE06 leaves a force of 1.1 eV/Å, net of any in the perfect cell, on an atom, so that state might gain up to some tenths of an eV by relaxing. With self-interaction taken out, the study in r²SCAN traps a hole 0.81 eV from the valence-band top, at a charge of −1. Methods can differ by half an eV or more on such a carrier, even on one structure.", "These further numbers aren't settled. A state at a charge of −1 isn't counted, since a carrier is bound less than in r²SCAN with its self-interaction taken out. If it is counted, then by HSE06's own states, at 0, −1 and −2, (0/−1) lies 0.35 eV above the valence-band top, and (−1/−2) lies 0.39 eV above the valence-band top. The energy of so spread a hole depends on the cell. At its one k-point, the perfect crystal's highest filled level lies 0.19 eV below the valence-band top, and the hole gains up to 0.14 eV by exchange with itself.", "HSE06 often makes so wide a gap too narrow, by a few tenths of an eV or, in the widest, by over 2 eV, so levels may lie further from one edge or both than is given, and one just inside the true gap may be missed."]}, "run_times": {"this_property": ["Our DFT code, r²SCAN single point (15 atoms, 45 k-points): 9 s on 4 vCPUs (Intel Xeon).", "Our DFT code, HSE06 single point with band energies (15 atoms, 45 k-points, bands at 1 k-point): 44 s on 16 vCPUs (AMD EPYC).", "Our DFT code, r²SCAN single point with band energies (15 atoms, 5×5×5 k-mesh, bands at 4 k-points): 12 s on 4 vCPUs (Intel Xeon).", "Our DFT code, r²SCAN DFPT Γ-point phonons, permittivity and Born charges with their ground state (15 atoms, 4×4×4 k-mesh, further k-points of its own for the field's response): 43 s on 16 vCPUs (AMD EPYC).", "pydefect, finite-size charge corrections, 18 runs: 2 to 4 s each on 4 vCPUs (AMD EPYC), summing to 47 s.", "Its runs, timed or not, include those on the perfect crystal, and the semilocal search for the defect's structures."]}}